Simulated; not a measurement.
{"formula": "Na2Ag2TiS4", "space_group": "I-42m", "property": "effective masses", "method": {"name": "r²SCAN+rVV10 without spin–orbit coupling or phonons, as the bare bands' conductivity masses, averaged over each edge's carriers at 300 K", "program": "The DFT code and BoltzTraP2 26.3.1"}, "notes": ["A carrier's mass is the harmonic mean over directions.", "The distance to the next band is the least at one k-point, among the states within 0.1 eV of the edge.", "Values are capped at 50 mₑ. A heavier mass is only rough, and the interpolation's noise can make it far too light.", "Coordinates of k are in the reciprocal axes of the conventional cell.", "The remaining notes are on the crystal's structure and ground state.", "r²SCAN+rVV10 puts Cu's and Ag's filled d levels too high, so such a compound's gap is typically 0.6 to 1.1 eV too narrow, and can close."], "caution": "Some of these results are doubtful; see the notes after them.", "values": {"electron_mass_mₑ": 4.3, "electron_masses_by_direction_mₑ": {"in the ab plane": 3.5, "along c": 8.6}, "electron_density_of_states_mass_mₑ": 4.5, "effective_density_of_conduction_states_at_300_K_per_cm3": 2.4e+20, "conduction_bottom_at": "zone-boundary point k = (0, 0, 1)", "distance_to_the_next_conduction_band_eV": 0.01, "hole_mass_mₑ": 0.87, "hole_masses_by_direction_mₑ": {"in the ab plane": 0.58, "along c": "over 50"}, "hole_density_of_states_mass_mₑ": 2.5, "effective_density_of_valence_states_at_300_K_per_cm3": 1e+20, "valence_top_at": "zone-boundary point k = (0.5, 0.5, 0)", "distance_to_the_next_valence_band_eV": 0.45}, "structure": {"cell": {"a": 6.046, "c": 11.919}, "sites": [["Na", "4e", 0, 0, 0.2925], ["Ag", "4c", 0, 0.5, 0], ["Ti", "2a", 0, 0, 0], ["S", "8i", 0.2131, 0.2131, 0.1148]], "relaxed_in": "r²SCAN+rVV10", "starting_structure": "a calculated one, made by putting other elements into a structure from the Materials Project or the Crystallography Open Database and relaxing it with the learned potential PET-OMat"}, "ground_state": {"method": "r²SCAN+rVV10", "program": "dft", "energy_above_hull_meV_per_atom": 27, "magnetic_order": "none"}, "notes_on_the_results": {"notes": ["Holes, whose edge lies at the zone-boundary point k = (0.5, 0.5, 0): 0.58 mₑ in the ab plane and 720 along c, with a harmonic mean of 0.87. Their density-of-states mass, with all bands and valleys, is 2.54 mₑ. At the edge's own wavevector, the next band lies 0.52 eV lower. Among the states within 0.1 eV of the edge, that vertical distance falls to about 0.45 eV.", "HSE06 puts the conduction bottom near k = (0, 0, 0.67), so the electrons' masses may differ from these."], "on_the_method": {"known_error": "We have no test on bands as narrow as its electrons', whose masses depend strongly on the functional, and whose real carriers often hop as small polarons, while in our tests the holes' masses of nine semiconductors were 13% off HSE06's."}}, "run_times": {"this_property": ["r²SCAN+rVV10 single point with band energies, 3 runs (9 atoms, 75 k-points): from 9 s (bands at 1 k-point) to 13 s (bands at 30 k-points) on 4 vCPUs (Intel Xeon), summing to 33 s.", "r²SCAN+rVV10 single point with band energies, 4 runs (9 atoms, 75 k-points): from 12 s to 28 s (both of those: bands at 320 k-points) on 16 vCPUs (AMD EPYC), summing to 67 s.", "BoltzTraP2, band interpolation and Boltzmann transport (9 atoms, 5 bands, 421 irreducible k-points): 12 s on 4 vCPUs (Intel Xeon).", "Together these used 21 vCPU-minutes."]}}